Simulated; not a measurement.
{"property": "binding of a point defect to a dislocation", "host": "AlN", "host_structure": "wurtzite", "dislocation": "threading screw (c-type) dislocation", "burgers_vector": "[0001], 4.98 Å long", "line": "[0001]", "form": "a bonding from a further search", "defect": "interstitial C", "series": ["Interstitials at the threading screw (c-type) dislocation in AlN, by defect", "Interstitial C at the dislocations of AlN, by dislocation"], "definition": "The defect's energy in the perfect crystal less that at its best place found at the core, each over the same cell without it, so that a positive value means attraction. The defect is defined by the atoms added and removed, and may take any shape. The main value has the Fermi level at the middle of each method's own gap, and on each side the charge that HSE06 makes stable there, among those found. The cores' own bands keep their filling.", "cell": "A periodic cell of 672 atoms, 10.0 Å long along the line, has two straight dislocations of opposite sign. Each lies 19 Å from the nearest other, and the cell was strained to cancel its mean stress, except along the line. One dislocation takes the defect.", "method": "Plane-wave PAW DFT in our DFT code, at 0 K, with no vibrations or spin–orbit coupling. Every run has a cutoff of 330 eV (the middle of its fade, and below the program's default for many elements) and Gaussian smearing of 0.01 eV. r²SCAN relaxed the structures, at its own lattice. The values in HSE06 and a dielectric-dependent r²SCAN hybrid (23.6% exact exchange, which is 1/ε∞ in r²SCAN) are single points on those. Each supercell's energy follows our DFT code's search for lower electronic states, magnetic ones included. The reference is a perfect supercell of 672 atoms with the same length along the line. Forces are under 0.02 eV/Å, at the k-point (¼, ¼, ¼). Charged cells have Kumagai and Oba's correction, with r²SCAN's static permittivity (a mean of 8.2), and the two cells are aligned by the potential at the atoms farthest from the cores. A charge counts only where our own test finds its carriers bound to the defect, and not spread through the cell or along a core. A carrier that only a hybrid's own relaxation would trap is missed.", "search": "At the core the learned potential PET-MAD made 96 relaxations, from unlike hollows and other places and from random leaps. At each charge of the main search another learned potential relaxed 76 starts. In 232 more in all, the interstitial had changed places with a near atom. DFT relaxed 29 structures: the lowest of those, and at other charges its own lowest. The perfect crystal was searched likewise, with 33 in DFT, some from forms that were found in another supercell.", "known_errors": "This kind of calculation missed its small check against measurements. In Si, r²SCAN binds neutral O 44% and neutral B 90% more strongly than measured, and neutral Au 53% more weakly, though measurements average over sites. A weaker check of sites, mostly against images of nitride alloys, passed with 9 of 10: in eight cases in GaN, AlN and diamond (four from one experiment) r²SCAN puts the solute on the observed side of the core, as its size alone would, and in GaN it picks the dislocation that gathers more Al, but not the one that gathers more Mg. Binding energies in other hosts, and the charge levels, are unchecked. In 15 repeats, a cell with 1.8 times the atoms changed r²SCAN's binding by 0.025 eV (3%) on average, and by up to 0.08 eV (20%) for a charged dopant in GaAs. In 5, a longer line changed it by 0.016 eV (1%) on average. In 29 random cases, two searches from different seeds, one twice as wide and neither with exchanges of atoms, gave main values within 0.05 eV in 25. For a vacancy and an interstitial in SiC they differed by 0.6 and 0.7 eV (19 and 66%). In 6 cases the energy at some charge differed by over 0.1 eV, so the other charges and the levels are less sure. On 67 bindings in 14 semiconductors, r²SCAN in VASP differed by 0.024 eV (2%) on average, and at most by 0.18 eV (43%), for Cu in InP. That leaves out five in which VASP ended in another spin state, and those in which it gave no value. In 58 tests of r²SCAN, PBEsol and RPBE on small cells, these settings gave forces within 0.5% of those at 600 eV with the default cores.", "doubts": ["Some of these results are doubtful; see the notes after them."], "charge": {"at_the_core": 0, "in_the_perfect_crystal": 1}, "binding_energy_eV": {"r²SCAN": 6.13, "HSE06": 6.07, "dielectric-dependent r²SCAN hybrid": 6.09}, "by_charge": {"+4": {"r²SCAN at the core": "not calculated", "r²SCAN in the perfect crystal": "3 N at 1.38 Å, 0.0 μB"}, "+3": {"r²SCAN at the core": "not calculated", "r²SCAN in the perfect crystal": "3 N at 1.47 Å, 1.0 μB, and metastable, as freeing carriers to a band gains 0.65 eV"}, "+2": {"r²SCAN at the core": "2 N at 1.30–1.43 Å, 0.0 μB", "r²SCAN in the perfect crystal": "1 N at 1.18 Å, 0.0 μB", "binding_eV": {"r²SCAN": 6.04, "HSE06": 6.2}}, "+1": {"r²SCAN in the perfect crystal": "1 N at 1.24 Å, 1.0 μB", "binding_eV": {"r²SCAN": 5.86, "HSE06": 6.0}}, "0": {"r²SCAN in the perfect crystal": "1 N at 1.31 Å, 2.0 μB", "binding_eV": {"r²SCAN": 5.88, "HSE06": 6.07}}, "−1": {"r²SCAN at the core": "1 N at 1.46 Å, 1.0 μB", "r²SCAN in the perfect crystal": "1 N + 2 Al at 1.43–1.88 Å, 1.0 μB", "binding_eV": {"r²SCAN": 6.0, "HSE06": 5.96}}, "−2": {"r²SCAN at the core": "1 N at 1.53 Å, 0.0 μB", "r²SCAN in the perfect crystal": "4 Al at 1.89–1.94 Å, 0.0 μB", "binding_eV": {"r²SCAN": 6.71, "HSE06": 6.7}}}, "charge_levels": {"about": "Transitions between the charges that count, in eV above the perfect crystal's valence edge, so with no shallow, hydrogen-like ones. HSE06 has only the charges that r²SCAN makes stable, or nearly so, in or near its gap, at the core or in the crystal. The core's are given only within the window in which the clean core stays neutral, as judged by the clean array's bands and by opening or forming a bond to trap two carriers, with like trials of one. Here it's narrowed by a deeper trap, which separate runs found by relaxing a guest's charged form without the guest.", "r²SCAN": {"crystal's_gap": 4.91, "in_the_perfect_crystal": {"+4/+2": 0.04, "+2/+1": 1.46, "+1/0": 2.2, "0/−1": 3.11, "−1/−2": 3.68}, "window": [1.14, 3.24], "at_the_core": {"+2/+1": 1.65, "+1/0": 2.18, "0/−2": 2.98}, "binding_eV_with_the_Fermi_level_at_the_window's_ends": [6.04, 6.27]}, "HSE06": {"crystal's_gap": 5.59, "in_the_perfect_crystal": {"+4/+2": 0.77, "+2/+1": 2.06, "+1/0": 2.8, "0/−1": 3.63, "−1/−2": 4.2}, "window": [1.78, 3.77], "at_the_core": {"+2/+1": 2.26, "+1/0": 2.72, "0/−2": 3.6}, "binding_eV_with_the_Fermi_level_at_the_window's_ends": [6.2, 6.27]}}, "by_place": {"about": "r²SCAN's binding at each unlike place that it relaxed, with the charge 0 there and in the perfect crystal.", "columns": ["x from the core's middle (Å)", "y", "the clean site's volume (% over the crystal's)", "nearest atoms", "binding (eV)"], "rows": [[0.5, 1.5, 8.5, 5.88], [-1.8, 1.3, 4.6, "2 N at 1.32–1.44 Å, with 0 μB, for 2 in the crystal", 5.73], [0.1, 0.4, 4.7, "2 N at 1.32–1.33 Å, with 0 μB, for 2 in the crystal", 5.65], [0.6, 1.4, 9.7, 5.55], [-0.4, 0.0, 5.9, "2 N at 1.41–1.51 Å, with 0 μB, for 2 in the crystal", 5.11], [0.3, 1.0, 10.2, "1 N at 1.33 Å, with 0 μB, for 2 in the crystal", 5.05], [-1.2, 1.2, 6.2, "2 N at 1.50–1.52 Å, with 0 μB, for 2 in the crystal", 4.99], [1.6, -1.0, 6.4, "2 N at 1.51–1.55 Å, with 0 μB, for 2 in the crystal", 4.88], [-0.3, 0.3, 5.9, "2 N at 1.42–1.48 Å, with 0 μB, for 2 in the crystal", 4.8]]}, "structures_in_r²SCAN": {"about": "Of the main states. Atoms are given in Å from the guest, with z along the line, and at the core y normal to {1-100}. The crystal's nearest neighbours are 1.89 Å apart. An interstitial's clean site is the six nearest atoms of the clean cell. A Löwdin charge depends on its basis, and suits only a comparison of the two places.", "clean_core": {"period_ang": 9.96, "in_9.96_ang_of_line": {"rings_of_3_4_5_or_7_atoms": {"4": 4}, "atoms_without_their_four_usual_neighbours": {"Al bonded to 3 N": 4, "N bonded to 3 Al": 4}}, "shortest_and_longest_bonds_ang": {"Al–N": [1.75, 2.12]}, "least_and_greatest_bond_angle_deg": [82, 162]}, "at_the_core": {"ang_from_the_core's_middle": 1.6, "clean_site's_Voronoi_volume_percent_over_the_crystal's": 8.5, "electron's_potential_energy_at_the_clean_site_over_the_far_atoms'_eV": -0.16, "nearest_atoms": "2 N at 1.31–1.37 Å", "host_atoms_that_moved_over_0.3_bonds": 3, "Lowdin_charge_e": 0.06, "moment_added_to_the_cell_muB": 0.0, "atoms": ["C 0.00 0.00 0.00", "N 1.03 -0.22 -0.79", "N 0.25 0.49 1.25", "Al -2.07 0.36 -0.34", "Al -1.04 -0.55 2.19", "Al 0.96 2.24 1.18", "Al 2.65 -0.69 0.02", "Al 1.35 0.23 -2.53", "Al -0.60 -2.76 0.57", "N -2.45 0.38 1.52", "N -0.38 -2.71 -1.41", "N 1.06 2.09 -2.21", "N -2.09 2.05 -1.34", "Al -0.46 2.98 -1.14", "N -0.62 3.10 0.77", "N 2.59 -0.52 1.97", "N -0.76 -2.29 2.32"]}, "in_the_perfect_crystal": {"host_atoms_that_moved_over_0.3_bonds": 1, "Lowdin_charge_e": -0.19, "moment_added_to_the_cell_muB": 1.0, "guest's_Hirshfeld_moment_muB": 0.26, "charge_correction_eV": 0.06, "atoms": ["C 0.00 0.00 0.00", "N -0.01 0.98 -0.76", "Al 1.81 -0.62 0.42", "Al -1.81 -0.62 0.42", "Al 0.00 2.57 0.28", "Al 0.00 0.57 -2.62", "Al 0.00 0.46 2.76", "N 1.60 -0.45 2.26", "N -1.60 -0.45 2.26", "N 1.60 -2.30 -0.33", "N -1.60 -2.30 -0.33", "N 0.00 2.27 2.13", "Al 0.00 -3.14 0.27", "N 3.12 0.46 -0.32", "N -3.13 0.46 -0.32", "N 1.56 -0.42 -2.85", "N -1.56 -0.42 -2.85"]}}, "notes_on_the_results": {"doubts": ["Atoms over two bonds from the defect moved by up to 0.5 Å, so the core has shifted or been rebuilt, and the value holds for one defect in each 10 Å of line."]}, "run_times": ["r²SCAN relaxation of the host alone in the dipole's cell, with a search for lower electronic states, in our DFT code (672 atoms): 553 s on 16 vCPUs (AMD EPYC).", "a search of a defect's sites and shapes, with the learned potential PET-MAD, 2 runs (672 atoms): 343 to 561 s each on 16 vCPUs (Intel Xeon).", "r²SCAN relaxation of the defect in the dipole's cell, with a search for lower electronic states, in our DFT code, 29 runs (673 atoms): 23 to 106 s each on one H100.", "relaxations with a learned potential, and not DFT, 22 runs (673 atoms): 8 to 68 s each on one shared H100.", "r²SCAN relaxation of the host after the guest has left, in the dipole's cell, with a search for lower electronic states, in our DFT code, 9 runs (672 atoms): 24 to 35 s each on one H100.", "HSE06 single point of the defect in the dipole's cell, with a search for lower electronic states, in our DFT code, 5 runs (673 atoms): 38 to 45 s each on one H100.", "HSE06 single point of the host alone in the dipole's cell, with a search for lower electronic states, in our DFT code (672 atoms): 37 s on one H200.", "r²SCAN relaxation of carriers that the clean core traps, in the dipole's cell, with a search for lower electronic states, in our DFT code, 11 runs (672 atoms): 645 to 8,561 s each on 16 vCPUs (AMD EPYC, Intel Xeon).", "r²SCAN relaxation of the host after the guest has left, in the dipole's cell, with a search for lower electronic states, in our DFT code, 3 runs (672 atoms): 529 to 1,340 s each on 16 vCPUs (AMD EPYC, Intel Xeon).", "HSE06 single point of carriers that the clean core traps, in the dipole's cell, with a search for lower electronic states, in our DFT code, 4 runs (672 atoms): 1,423 to 1,816 s each on 32 vCPUs (AMD EPYC 9755, Intel Xeon).", "dielectric-dependent r²SCAN hybrid single point of the defect in the dipole's cell, with a search for lower electronic states, in our DFT code (673 atoms): 52 s on one H100.", "dielectric-dependent r²SCAN hybrid single point of the host alone in the dipole's cell, with a search for lower electronic states, in our DFT code (672 atoms): 53 s on one H200.", "r²SCAN relaxation of the host alone in the perfect supercell, with a search for lower electronic states, in our DFT code (672 atoms): 371 s on 16 vCPUs (AMD EPYC).", "r²SCAN relaxation of the defect in the perfect supercell, with a search for lower electronic states, in our DFT code, 33 runs (673 atoms): 23 to 179 s each on one H100.", "HSE06 single point of the defect in the perfect supercell, with a search for lower electronic states, in our DFT code, 6 runs (673 atoms): 39 to 46 s each on one H100.", "HSE06 single point of the host alone in the perfect supercell, with a search for lower electronic states, in our DFT code (672 atoms): 45 s on one H200.", "dielectric-dependent r²SCAN hybrid single point of the defect in the perfect supercell, with a search for lower electronic states, in our DFT code (673 atoms): 60 s on one H100.", "dielectric-dependent r²SCAN hybrid single point of the host alone in the perfect supercell, with a search for lower electronic states, in our DFT code (672 atoms): 54 s on one H200."]}